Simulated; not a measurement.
{"formula": "La3RhIn3Sn2", "space_group": "P-62m", "property": "electron–phonon coupling and superconductivity", "method": {"name": "An attempt at harmonic phonons and their coupling to the electrons by linear response in r²SCAN, without spin–orbit coupling, and then at the isotropic Eliashberg equations, with an assumed μ* of 0.13, the conventional value (arXiv:cond-mat/9604124), which we take at the phonons' root mean square energy", "program": "dft"}, "notes": ["The DFT code relaxed the crystal again in r²SCAN, where its volume is the same. Linear response gave its harmonic phonons and their coupling to the electrons, on a mesh that stands for a supercell 14 Å wide. The electrons' smearing of 0.4 eV, with which the phonons were calculated, can hide a weak charge-density wave. For the sums over the Fermi surface, the phonons and their coupling were interpolated onto a much denser mesh."], "caution": "Some of these results are doubtful; see the notes after them.", "structure": {"cell": {"a": 7.767, "c": 4.626}, "sites": [["La", "3f", 0.3899, 0, 0], ["Rh", "1a", 0, 0, 0], ["In", "3g", 0.7718, 0, 0.5], ["Sn", "2d", "1/3", "2/3", 0.5]], "relaxed_in": "r²SCAN", "starting_structure": "a calculated one from the Alexandria database"}, "values": {"electron_phonon_coupling_lambda": null, "superconducting_temperature_K": null}, "ground_state": {"method": "r²SCAN", "program": "dft", "energy_above_hull_meV_per_atom": 0, "magnetic_order": "none"}, "notes_on_the_results": {"notes": ["No value is given. Its Fermi surface has features that are too fine for the mesh. There were 3 runs, in which the phonons' mesh, the k-points and the Fermi surface's mesh stood for supercells of the following widths. At 14, 28 and 83 Å, the Fermi surface wasn't well resolved, and λ was 0.36. At 14, 28 and 111 Å, the same happened. At 14, 28 and 167 Å, the same happened. No larger mesh was tried, by our limits on a calculation's memory and time.", "The run's numbers follow all the same. They may be far off.", "Coupling: λ = 0.36, with 0.43 states per eV per atom at r²SCAN's Fermi level. The density of states is averaged over much less than 0.1 eV, and a mean over that range differs from it. The phonons that couple have a logarithmic mean of 11.9 meV and a root mean square of 13.2 meV, so λ⟨ω²⟩ = 63 meV². That product goes inversely as the mass of the atoms that move, so it weighs light atoms most, and compares the strength of scattering only between crystals of like masses. The highest phonon is 19.5 meV.", "Phonons under 12.3 meV give half of λ. By wavevector, the 32% of the zone that couples most strongly gives half. The three lowest of the 27 branches give 13%. By the atoms that move, La gives 0.12, Rh gives 0.04, In gives 0.12 and Sn gives 0.08.", "Transition: the isotropic Eliashberg equations give none down to 0.1 K with an assumed repulsion of μ* = 0.13, and 0.27 K with 0.10. The anisotropic equations, which let the gap vary over the Fermi surface as it can in a clean crystal, and follow the density of states away from the Fermi level, give 0.15 K.", "The coupling makes the electrons 1 + λ = 1.36 times as heavy, and with that their heat capacity over the temperature is γ = 12.47 mJ/(mol K²) per formula unit. The bands alone give a plasma energy of E = 2.4 eV and a Fermi speed of v = 0.37 × 10⁶ m/s, in the mean over directions. With no isotropic transition, no gap, penetration depth or coherence length is given.", "With an eighth of the points on the mesh for the Fermi surface, λ comes out within 1%. The density of states on the mesh for the Fermi surface is 10% above the converged one, so λ is probably about as much too high. The figure that is given for the states at the Fermi level is the converged one, and not the mesh's. These numbers are from the run at 14, 28 and 167 Å. At q = (0, 0, 0.5) and q = (0.5, 0, 0.5) in the reciprocal axes of the cell that is given, where a distortion would double the primitive cell, the phonons are merely interpolated, so an instability there could be missed."], "on_the_method": {"known_error": "In our tests on 39 superconductors it gave 0.3 to 5.5 times the measured transition temperature, and typically 1.3 times, on 20 its λ was typically 1.5 times the value inferred from experiment, and a few metals that hardly superconduct, or don't, got transitions of up to 12 K. Those runs had passed the checks that this one failed."}}, "run_times": {"this_property": ["r²SCAN single point, 2 runs (9 atoms): 14 s (45 k-points) and 32 s (539 k-points) on 4 vCPUs (Intel Xeon).", "r²SCAN relaxation (9 atoms, 200 k-points, 2 steps): 44 s on 4 vCPUs (Intel Xeon).", "r²SCAN DFPT electron–phonon coupling with its ground state, Boltzmann resistivity and Eliashberg equations, 3 runs (9 atoms, 96 k-points, 12-point q-mesh): from 13 min (6,144-point fine k- and q-mesh) to 16 min (20,736-point fine k- and q-mesh) on 60 vCPUs (Intel Xeon), summing to 42 min.", "Together these used 42 vCPU-hours."]}}